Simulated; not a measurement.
{"formula": "Zr3CN2", "space_group": "P-3m1", "property": "electron–phonon coupling and superconductivity", "method": {"name": "Harmonic phonons and their coupling to the electrons by linear response in r²SCAN, without spin–orbit coupling, and then the isotropic Eliashberg equations, with an assumed μ* of 0.13, the conventional value (arXiv:cond-mat/9604124), which we take at the phonons' root mean square energy", "program": "our DFT code", "known_error": "In our tests on 39 superconductors it gave 0.3 to 5.5 times the measured transition temperature, and typically 1.3 times, on 20 its λ was typically 1.5 times the value inferred from experiment, and a few metals that hardly superconduct, or don't, got transitions of up to 12 K."}, "notes": ["The mesh of phonons stands for a supercell 14 Å wide. The electrons' smearing of 0.4 eV, with which the phonons were calculated, can hide a weak charge-density wave. For the sums over the Fermi surface, the phonons and their coupling were interpolated onto a much denser mesh.", "Our own script gets the gap at 0 K, which is Δ and not 2Δ, from the isotropic transition by Mitrović's fit, the coherence length from that gap, and the penetration depth from λ and the plasma energy, as means over directions for a crystal without defects."], "caution": "Some of these results are doubtful; see the notes after them.", "values": {"electron_phonon_coupling_lambda": 0.66, "lambda_by_the_element_that_moves": {"Zr": 0.39, "C": 0.06, "N": 0.21}, "three_lowest_branches_share_of_lambda_percent": 22, "most_strongly_coupled_share_of_the_zone_that_gives_half_of_lambda_percent": 43, "superconducting_temperature_K": 7.9, "superconducting_temperature_at_other_mu_star_K": {"0.10": 11, "0.16": 5.3}, "superconducting_temperature_anisotropic_K": 8.6, "superconducting_temperature_by_mcmillans_formula_K": 8.8, "superconducting_temperature_by_allen_and_dynes_formula_K": 9.1, "superconducting_gap_meV": 1.2, "gap_spread_percent": 45, "london_penetration_depth_nm": 36, "coherence_length_nm": 94, "sommerfeld_coefficient_with_phonon_enhancement_mJ_per_K2_per_mol_of_formula_units": 7.0, "states_of_both_spins_at_fermi_level_per_eV_per_atom": 0.3, "plasma_energy_eV": 7.1, "root_mean_square_fermi_speed_1e6_m_per_s": 0.91, "coupling_weighted_logarithmic_mean_phonon_energy_meV": 34, "coupling_weighted_root_mean_square_phonon_energy_meV": 43, "lambda_times_mean_square_phonon_energy_meV2": 1200, "phonon_energy_below_which_half_of_lambda_lies_meV": 29, "highest_phonon_energy_meV": 77}, "structure": {"cell": {"a": 3.274, "c": 8.022}, "sites": [["Zr", "1a", 0, 0, 0], ["Zr", "2d", "1/3", "2/3", 0.3354], ["C", "1b", 0, 0, 0.5], ["N", "2d", "1/3", "2/3", 0.8393]], "relaxed_in": "r²SCAN", "starting_structure": "a calculated one, made by putting other elements into a structure from the Materials Project or the Crystallography Open Database and relaxing it with the learned potential PET-OMat"}, "ground_state": {"method": "r²SCAN", "program": "our DFT code", "energy_above_hull_meV_per_atom": 14, "magnetic_order": "none"}, "repeats": [{"of": "Eliashberg theory", "report": ["Superconductivity: VASP repeated it on the same r²SCAN crystal, by moving atoms in a supercell of 144 atoms, 11.3 Å wide, and worked out the matrix elements between 600 points of the Fermi surface. Our own sum over them gives λ = 0.65, with 0.30 states per eV per atom at VASP's Fermi level. The phonons that couple have a logarithmic mean of 34.3 meV and a root mean square of 43.4 meV, so λ⟨ω²⟩ = 1226 meV². From that spectrum, EPW's isotropic Eliashberg equations with μ* = 0.13, which its input has rescaled to its cutoff, give a transition at 7.8 K. On VASP's own bands, γ is then 7.04 mJ/(mol K²), the penetration depth 35 nm and the coherence length 94.6 nm. The anisotropic equations weren't repeated. A soft phonon that lies between the supercell's own wavevectors can be missed, which puts λ too low.", "VASP took the crystal as our DFT code had relaxed it, so that structure is unchecked. VASP's values come from a supercell of 144 atoms, 11.3 Å wide, with phonons that are interpolated plainly. The repeat's λ is our own sum over VASP's matrix elements."], "run_times": {"this_calculation": ["EPW, isotropic Eliashberg transition temperature from a given α²F: 3 s on 4 vCPUs (AMD EPYC)."]}}], "notes_on_the_results": {"notes": ["The anisotropic transition temperature is from equations that let the gap vary over the Fermi surface, and follow the density of states away from the Fermi level. At a quarter of that temperature, the middle 90% of the states at the Fermi level have gaps of 0.95 to 1.52 meV, a spread of 45% of their mean.", "With an eighth of the points on the mesh for the Fermi surface, λ comes out 1% lower, and the transition 0.3 K lower. The full mesh's density of states is within 3% of the converged one. The phonons' own mesh wasn't refined. At q = (0, 0, 0.5) and q = (0.5, 0, 0.5) in the reciprocal axes of the cell that is given, where a distortion would double the primitive cell, the phonons are merely interpolated, so an instability there could be missed.", "The remaining notes are on the crystal's structure and ground state.", "The crystal lies 14 meV per atom above another structure of this formula, one from Alexandria in space group Immm."]}, "run_times": {"this_property": ["Our DFT code, r²SCAN single point, 2 runs (6 atoms): 2 s (144 k-points) and 16 s (1,125 k-points) on 4 vCPUs.", "Our DFT code, r²SCAN relaxation (6 atoms, 605 k-points, 2 steps): 7 s on 16 vCPUs (Intel Xeon).", "Our DFT code, r²SCAN DFPT electron–phonon coupling with its ground state, Boltzmann resistivity and Eliashberg equations (6 atoms, 288 k-points, 36-point q-mesh, 7,776-point fine k- and q-mesh): 49 min on 60 vCPUs (Intel Xeon).", "Together these used 49 vCPU-hours."]}}